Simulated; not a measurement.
{"formula": "CaLa2Pt2", "space_group": "P4/mbm", "property": "orbital make-up of the electronic states", "method": {"name": "r²SCAN, with Löwdin's projections of the states", "program": "our DFT code", "known_error": "In our tests on 61 crystals, our DFT code and VASP agreed within 0.05 eV on a centre and 1 point on a share nine times in ten, but another choice of orbitals often changes a share by 10 to 60% of itself, and typically moves a centre by 0.1 eV, or by 0.3 for an early metal's d and 0.7 for a metal's p."}, "notes": ["Our DFT code projects the states on free atoms' orbitals, made orthogonal by Löwdin's method, and our own script averages over energy, so counts and shares are approximate.", "A shell's centre is the mean energy of the middle 80% of its filled states, over all its element's atoms, and its marks are the means around their 10% and 90% points. Its count includes its share of the bonds, so a formally empty shell has one too.", "Energies are from the Fermi level, and states are counted down to −12 eV, or −17 for La 5d. A shell may have gaps between its marks, so its centre is a mean and needn't be a level. Weight in a distant band can pull a mark far out, and the centre too.", "Densities of states are of both spins, and are converged to about 5%, except beside narrow peaks and in dips. Those at the Fermi level are averaged over about 0.1 eV, so beside a steep edge they take in its tail.", "The rest of the states lies in shells that aren't named, such as most elements' outer s, or in no orbital, as between the atoms. Most metals' empty p shells aren't projected on, so their neighbours' counts and shares take in part of that weight.", "The empty d shell of Ca is projected on for the shares, and not for the counts.", "The d shells of Ca and La are wide enough to take in part of the neighbours' states, so their weight in the filled states and at the Fermi level can be too high.", "The f shell of La is empty in the free atom, so its count is mixed in from other states, and its weight in the filled states and at the Fermi level depends much on the projection.", "These states are calculated without spin–orbit coupling, which would split Pt 5d."], "values": {"filled_shells": {"La 5d": {"electrons_per_atom": 2.2, "centre_eV": -2.4, "lower_mark_eV": -4.4, "upper_mark_eV": -0.2}, "La 4f": {"electrons_per_atom": 0.2, "centre_eV": -2.34, "lower_mark_eV": -3.8, "upper_mark_eV": -0.2}, "Pt 5d": {"electrons_per_atom": 9.1, "centre_eV": -3.34, "lower_mark_eV": -4.0, "upper_mark_eV": -2.6}}, "states_at_the_fermi_level_per_eV_per_atom": 0.77, "mean_states_per_eV_per_atom_in_ranges_from_the_fermi_level": {"−1.5 to 0 eV": 0.5, "−0.3 to 0 eV": 0.76, "0 to 0.3 eV": 0.79, "0 to 1.5 eV": 1.07}, "shares_at_the_fermi_level_percent": {"La 5d": 52, "Ca 3d": 13, "Pt 5d": 6, "La 4f": 6, "the rest": 22}, "states_at_the_fermi_level_per_eV_per_atom_of_its_element": {"Ca 3d": 0.52, "La 5d": 1.01, "La 4f": 0.12, "Pt 5d": 0.12}}, "structure": {"cell": {"a": 8.047, "c": 4.102}, "sites": [["Ca", "2a", 0, 0, 0], ["La", "4h", 0.1595, 0.6595, 0.5], ["Pt", "4g", 0.3605, 0.8605, 0]], "relaxed_in": "r²SCAN", "starting_structure": "a calculated one from the Open Quantum Materials Database"}, "ground_state": {"method": "r²SCAN", "program": "our DFT code", "energy_above_hull_meV_per_atom": 18, "magnetic_order": "none"}, "notes_on_the_results": {"notes": ["Within 1.5 eV of the Fermi level the density of states, per eV and atom and averaged over about 0.1 eV, is highest (1.47) at +1.15 eV. It stays above half of that from −0.18 to +1.38 eV. Within 1.5 eV of the Fermi level it is lowest (0.22) at −0.70 eV."]}, "run_times": {"this_property": ["Our DFT code, r²SCAN single point with density of states, 2 runs (10 atoms, 225 k-points, 1,024-point k-mesh for the density of states): 22 to 26 s each on 16 vCPUs (AMD EPYC).", "Of these, the runs added for the analysis of the shells (methods run: r²SCAN) used 5.9 vCPU-minutes.", "Of these, the runs added for the analysis of the Fermi level (methods run: r²SCAN) used 6.9 vCPU-minutes.", "A calculation may also rest on runs that weren't added for it."]}}